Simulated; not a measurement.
{"formula": "CsTlO2", "space_group": "R-3m", "property": "infrared spectrum", "method": {"name": "r²SCAN, from the harmonic vibrations at Γ and the Born charges", "program": "dft", "known_error": "In our tests of r²SCAN on 200 measured infrared and Raman lines of 41 crystals, half of the frequencies were within 1.6% and nine in ten within 7%, soft ones worst, but no intensity was compared with a measurement."}, "notes": ["By symmetry, the optical modes are A1g + Eg, seen in Raman spectra alone; and 2A2u + 2Eu, seen in infrared spectra alone.", "Only a few kinds of bond are examined in naming a mode's motion, so it may also stretch others.", "The lines are at their harmonic, transverse frequencies. Stability away from Γ wasn't calculated. Intensities are areas, averaged over directions and for a mole of the formula as it's written. A relative one has the largest as 100, and is null where symmetry forbids the line. Brackets give the direction of the field that is absorbed. Only the main shares of the kinetic energy are given.", "The values leave out spin–orbit coupling.", "The remaining notes are on the crystal's structure and ground state.", "The gap in r²SCAN is typically 20 to 30% too narrow, by our tests."], "structure": {"cell": {"a": 3.551, "c": 20.112}, "sites": [["Cs", "3a", 0, 0, 0], ["Tl", "3b", 0, 0, 0.5], ["O", "6c", 0, 0, 0.2237]], "relaxed_in": "r²SCAN", "starting_structure": "a calculated one from the Materials Cloud three-dimensional crystals database, as copied in the data set Massive Atomic Diversity"}, "values": {"infrared_active_lines": 4, "strongest_line_cm-1": 223, "its_intensity_km_per_mol": 1823, "total_intensity_km_per_mol": 2380, "highest_polar_longitudinal_frequency_cm-1": 407, "lines": [{"frequency_cm-1": 52, "symmetry": "Eu (⊥ c)", "relative_intensity": 0, "raman_active": false, "kinetic_energy": "Cs 63%, Tl 35%"}, {"frequency_cm-1": 112, "symmetry": "A2u (∥ c)", "relative_intensity": 4, "raman_active": false, "kinetic_energy": "Cs 64%, Tl 29%"}, {"frequency_cm-1": 215, "symmetry": "Eg", "relative_intensity": null, "raman_active": true, "kinetic_energy": "O 100%", "motion": "stretches Tl–O"}, {"frequency_cm-1": 223, "symmetry": "Eu (⊥ c)", "relative_intensity": 100, "raman_active": false, "kinetic_energy": "O 89%", "motion": "stretches Tl–O"}, {"frequency_cm-1": 288, "symmetry": "A2u (∥ c)", "relative_intensity": 27, "raman_active": false, "kinetic_energy": "O 84%, Tl 16%"}, {"frequency_cm-1": 412, "symmetry": "A1g", "relative_intensity": null, "raman_active": true, "kinetic_energy": "O 100%"}]}, "ground_state": {"method": "r²SCAN", "program": "dft", "energy_above_hull_meV_per_atom": 26, "magnetic_order": "none"}, "notes_on_the_results": {"notes": ["The Born charges, as means over directions and each element's atoms, are 1.48 for Cs, 3.34 for Tl and −2.41 for O. A line's dipole needn't follow from the mean Born charges, since their principal values run from 1.17 to 2.11 for Cs and from 1.95 to 4.04 for Tl.", "The remaining notes are on the crystal's structure and ground state.", "The crystal lies 26 meV per atom above another structure of this formula, one from OQMD in space group C2/c."]}, "run_times": {"this_property": ["r²SCAN DFPT Γ-point phonons, permittivity and Born charges with their ground state (4 atoms, 242 k-points, further k-points of its own for the field's response): 67 s on 4 vCPUs (Intel Xeon)."]}}